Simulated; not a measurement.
{"title": "Selective deposition: Ru(tmm)(CO)₃ [tricarbonyl(trimethylenemethane)ruthenium] on a layer of the inhibitor Si(nPr)Cl₃ [trichloro(propyl)silane] on amorphous Si₃N₄ with 4.3 NH₂ and 4.3 NH per nm²", "layer": {"each_molecule_binds_by": "Si(nPr)Cl₃ + H* → SiC₃H₇Cl₂* + HCl", "molecules_in_the_full_cell": 3, "molecules_per_nm2": 2.6, "note": "The layer is taken as given here, whether or not it would form and last at a process's temperature."}, "notation": "A star marks what is bound to the surface, and an inhibitor's group is written as its formula in square brackets.", "series": [{"series": "Selective deposition: Ru(tmm)(CO)₃ [tricarbonyl(trimethylenemethane)ruthenium] on a layer of Si(nPr)Cl₃ [trichloro(propyl)silane] on each surface", "what_changes": "the surface"}, {"series": "Selective deposition: each precursor on a layer of Si(nPr)Cl₃ [trichloro(propyl)silane] on amorphous Si₃N₄ with 4.3 NH₂ and 4.3 NH per nm²", "what_changes": "the precursor"}, {"series": "Selective deposition: Ru(tmm)(CO)₃ [tricarbonyl(trimethylenemethane)ruthenium] on a layer of each inhibitor on amorphous Si₃N₄ with 4.3 NH₂ and 4.3 NH per nm²", "what_changes": "the inhibitor"}], "method": {"slab": "The slab was cut from a glass that learned NEP potentials quenched from the melt, and that r²SCAN+rVV10 relaxed to zero stress. Its lower part is held, and the cut bonds there are capped with H. The learned PET-MAD-S 1.6 annealed both the glass and the slab's top, and r²SCAN+rVV10 then chose among several forms. Learned potentials proposed the layer's packing. For this record DFT relaxed all but the 39 held atoms of the slab's 141 (Si₃₄C₉H₄₆N₄₆Cl₆), in a periodic cell of 10.73 by 10.87 Å at 87° (1.16 nm²) that is 30 Å high. Those atoms and that height are the full layer's.", "dft": "Plane-wave PAW DFT, with a cutoff of 540 eV (around which the plane waves fade out), the Γ point alone, Gaussian smearing of 0.01 eV and a dipole correction. Each gas is one molecule in a box, at the same cutoff. Structures were converged on r²SCAN+rVV10's own forces, to 0.05 eV/Å, or at worst 0.1, unless a doubt says otherwise, by our optimiser, in which a learned potential only chooses the next point. Each energy is then a single point with a search for lower electronic states, magnetic ones included. The values in HSE06-D3(BJ), optB88-vdW, rev-vdW-DF2 and ωB97M-V are such single points on r²SCAN+rVV10's structures, and not those methods' own minima or saddles.", "search": "The structures were proposed by the potential PET-MAD (PET-MAD-S 1.6, learned from r²SCAN without spin), with D3(BJ) added. For binding, the whole precursor was dropped on the layer from up to 32 starts, and the lowest were briefly annealed with the layer. A reaction's own start counts as bound too, unless the potential's way in to it has a hump that would hinder it. A lower start behind such a hump is noted, or listed as a reaction if it binds by over 1.8 eV. Each search's energies count from the lowest, in DFT, of a few forms of the layer alone, among them any lower one that it had itself made. These reactions were searched, unless a note says otherwise: the sort that is fastest on the clean face and up to two others, at the roomiest places that the layer leaves, and the likeliest of a few sorts of attack on the inhibitor. For each, the precursor was lowered into the layer from up to 32 starts, held with its bonds half made, and annealed. The lowest structures were climbed to saddles, or scanned along those bonds. Where the top was low, the precursor was also drawn back out by stages, to look for a higher point on its way in. DFT then converged the best path's top and its products, but didn't follow the path between them. A saddle has a negative curvature in DFT along the reacting bonds, and may have soft unstable motions besides. Where none was reached, the top is a structure that springs held, without the springs' energy, which can lie above or below the true saddle. Where the way in has a top too, the values are for the one whose free energy at 500 K is estimated to be higher, and each rate takes whichever is higher by its own method and temperature. A second learned potential also annealed some of the best structures, and its structure is used where DFT found that clearly lower. A lower pose or path, or another reaction altogether, may exist.", "warnings": "The optimiser's points go through the program's interface for dynamics, which can warn of a trajectory's energy whenever the search jumps to an unrelated structure. A real change of electronic state at a given structure shows against its single point, and is then listed as a doubt.", "states": "All of these are r²SCAN+rVV10's, unless a key names another method. An atom's number is its place in the cell, and a bonded neighbour is any atom within about 1.3 times the sum of the covalent radii, which at a saddle can be a mere contact. Energies count from the surface before the step, with any arriving gas far away. A slab's gap and edges are those of the whole thin slab at its k-points, surface states and underside included, so they aren't the material's own. The dipole is the whole cell's, and is positive where its positive end is on top. The room above a site is the mean distance to the inhibitors' nearest heavy atom from points 1.5, 3 and 4.5 Å above it, each counted up to 6 Å. Positions are those of the precursor and the atoms that hold it, with the vacuum along +z.", "rates": "Rates are by transition-state theory, from each named method's energies on r²SCAN+rVV10's structures, with a value for each temperature. The spread is the range of the methods' logarithms. rev-vdW-DF2 and optB88-vdW are close kin, so their agreement shows little. Gases are ideal, with their translation, rigid rotation, symmetry number and spin. Vibrations from the clean face are r²SCAN+rVV10's harmonic ones for the same sort of state without the inhibitor, so they leave out any entropy that crowding takes. Estimated vibrations come from a rule of ours, which turns a gas's rigid motions into soft vibrations and is fitted to calculated ones, so their prefactors are only typical ones. On 919 calculated states, most of them outside that fit, it misses the free energy's thermal part by 12% on average (about 13-fold in a rate at 280 °C), and by far more with bulky ligands, so it's shifted to match a like calculated state where there is one. For a bulky precursor that is bonded or reacting on an insulator's layer, that shift instead comes from fits of ours to how tightly its structure is held, made on about 4,000 calculated states. With each face left out in turn, they miss those states' thermal part by 5% on average (about threefold in a rate at 250 °C). They're less sure in the most crowded states, and at a top that is no saddle. Every site is taken to cover 0.2 nm², to match the calculated one, to ignore its neighbours and to trap each molecule that strikes it while it's empty. Desorption follows from that by detailed balance. “At once” marks a constant over kT/h, about 10¹³ s⁻¹, where this theory fails and no spread is given. A reaction's rate is how fast an unreacted site is converted for good, if that were its only reaction. A product can fall back until its by-product leaves, or until a further step uses it up, which is assumed to take a second. Only the time that a site spends unreacted is counted, so a rate can exceed that step's. The rate includes the wait for a molecule, so it can't exceed the collisions, and methods that all reach that limit may still differ on the barrier. Tunnelling, other conformers and a weakly bound molecule's free gliding are left out, so the spread isn't the whole error. These are single steps on an ideal face, and not rates of growth."}, "known_errors": ["This method's transition states missed our check against measurements: r²SCAN+rVV10 put 18 of 19, mostly of small molecules on silicon and metals, lower against the gas than experiments do, and was off by 0.38 eV on average (76% of their mean size, or 3.7 decades in a rate at 250 °C), and rev-vdW-DF2 by 0.30 eV (59%). A second check judged r²SCAN+rVV10's mean errors by pass marks that we fixed beforehand. Its measurements are mostly of small molecules, and its desorptions mostly of weakly bound ones, near 200 K. The 55 free-energy barriers to desorption from metals were 22% off, mostly too high, which passes, but is no better than guessing one value for all (rev-vdW-DF2 was 30% off, mostly too low, and misses). Without Au and Ag r²SCAN+rVV10's error is 32%, which would miss. The 31 on bare oxides and graphite were 18% off, which passes (rev-vdW-DF2 was 29% off, and misses). The 20 prefactors of desorption were 1.5 decades off, mostly too high, which only just passes, but is no better than guessing one value for all. The 16 free-energy barriers to a first reaction on metals were 26% off, mostly too low, which misses (rev-vdW-DF2 was 26% off, mostly too low, and misses). The 14 free-energy barriers to a layer's decomposition on metals were 51% off, mostly too high, which misses, and is no better than guessing one value for all (rev-vdW-DF2 was 50% off, and misses). The worst was four times too high, in a perfect layer that left its fragments no free site, and 3 more layers gave no value. The 10 chances that a precursor reacts at a collision were 4.2 decades off, too high in 8, which misses, and is no better than guessing one value for all (rev-vdW-DF2 was 4.0 decades off, too high in 8, and misses). About half of those references are our estimates from the dose that saturates a face, whereas the calculation is for its best site. The 12 chances that H₂ or CH₄ reacts at a collision with a metal were 1.6 decades off, too high in 12, which passes (rev-vdW-DF2 was 1.0 decades off, too high in 10, and passes). The 43 full layers' densities were 27% off, which misses. On metals the outcome was right for 42 of 43 molecules that react on heating, and 18 of 27 that leave whole, which misses. Another 5 of its slowest cases hadn't ended. No rate was checked for a precursor of Mo, Ru or Hf, on a native oxide, or for any precursor on a layer.", "The layer is one packing in a small periodic cell, on an ideal slab, and a missing molecule repeats in every cell. A real layer has a range of gaps, and boundaries and dirt, and can spread aside to make room. A co-reactant can also change it, as by hydrolysing a silane's remaining ligands. So these numbers don't say whether a real film grows. No barrier in a layer has been checked against a measurement.", "Forty cases on layers were searched again, from another seed and with twice the effort. In r²SCAN+rVV10, 76 bound states moved by 0.06 eV on average (5% of the binding), and three were lower by 0.2 to 0.9 eV. 126 reactions' tops moved by 0.15 eV (13% of their mean distance from the gas's level): 12 were lower by 0.2 to 1.3 eV, and 14 higher by 0.2 to 1.0. So the fastest rate at 250 °C moved over a hundredfold on 17 of 75 faces. Both searches share their potentials and their rules for sites, and can miss the same path.", "Outside the rates, energies are electronic ones, extrapolated to no smearing, with no zero-point, thermal or entropy terms and no spin–orbit coupling. They hold for this slab and coverage, and the slab's size wasn't varied for this case.", "These are calculated steps on ideal slabs, and no forecast of whether or where a film grows, even where the methods agree. A rule that we built on such steps called 22 of 50 published cases of selective deposition rightly (44%), where always saying “no selectivity” gets 25.", "The Si₃N₄ slab isn't in its lowest form. The values here count from the slab as it was prepared, unless they say otherwise."], "doubts": ["This is one patch of 1.2 nm² of one glass, whose sites differ from each other and from other patches'. Its top has tetrahedra that share an edge, which may be unusually reactive."], "on_the_full_layer": {"the_layer_alone": {"room_above_the_roomiest_site_Å": 2.6, "gap_eV": {"r²SCAN+rVV10": 3.98, "HSE06-D3(BJ)": 4.85}, "band_edges_from_the_vacuum_eV": {"r²SCAN+rVV10": {"highest_filled": -5.07, "lowest_empty": -1.09}, "HSE06-D3(BJ)": {"highest_filled": -5.71, "lowest_empty": -0.86}}, "dipole_e_Å": 0.11}, "binding": {"value": {"quantity": "adsorption energy of the whole precursor, which is negative where it binds", "eV": {"r²SCAN+rVV10": -0.62, "HSE06-D3(BJ)": -0.64, "optB88-vdW": -0.83, "rev-vdW-DF2": -0.55, "ωB97M-V": -0.69}, "agreement": "The slab's 5 methods with dispersion agree on the sign, and span 0.28 eV, or 45% of r²SCAN+rVV10's value."}, "held_by": "no bond or hydrogen bond, going by distances", "shortest_distances_Å": {"its O to the face's H": 2.44}, "height_of_its_Ru_above_the_undisturbed_layer's_highest_heavy_atom_Å": 0.9, "bader_charge_of_the_bound_molecule_e": -0.01}, "reactions": [{"sort": "loss of its CO to the gas", "equation": "Ru(tmm)(CO)₃ → Ru(tmm)(CO)₂* + CO"}, {"sort": "addition of the face's N–H to its tmm ligand and its Ru", "equation": "N–H* + Ru(tmm)(CO)₃ → N–Ru(CO)₃(tmm·H)*"}], "not_searched": ["No attack on the inhibitor was searched, since none of the usual sorts suits it and this precursor.", "The clean face's reaction Ru(tmm)(CO)₃ → RuC₇H₆O₃(NH₂)*, with what it took from the face in brackets wasn't searched here."], "rates": {"celsius": [150, 250, 350], "gas_pressure_Pa": 10, "log10_collisions_with_a_site_per_second": [4.2, 4.2, 4.1], "the_whole_molecule": {"vibrations": "estimated", "entropy_of_adsorption_J_per_mol_K_at_250_C_and_1_bar": -184, "desorption": {"log10_prefactor_per_second_at_250_C": 17.6, "arrhenius_activation_energy_eV_at_250_C": {"r²SCAN+rVV10": 0.51, "optB88-vdW": 0.72, "HSE06-D3(BJ)": 0.53, "ωB97M-V": 0.58}, "log10_rate_constant_per_second": {"r²SCAN+rVV10": [11.5, 12.7, "at once"], "rev-vdW-DF2": [12.3, "at once", "at once"], "optB88-vdW": [9.0, 10.7, 11.8], "HSE06-D3(BJ)": [11.2, 12.5, "at once"], "ωB97M-V": [10.7, 12.0, 12.9], "spread": [3.3, null, null]}}, "log10_share_of_sites_taken_if_it_did_not_react": {"r²SCAN+rVV10": [-7.2, -8.5, -9.3], "rev-vdW-DF2": [-8.1, -9.1, -9.8], "optB88-vdW": [-4.8, -6.5, -7.6], "HSE06-D3(BJ)": [-7.0, -8.3, -9.1], "ωB97M-V": [-6.5, -7.8, -8.8], "spread": [3.3, 2.6, 2.2]}}, "reactions": [{"equation": "Ru(tmm)(CO)₃ → Ru(tmm)(CO)₂* + CO"}, {"equation": "N–H* + Ru(tmm)(CO)₃ → N–Ru(CO)₃(tmm·H)*"}]}}, "on_the_layer_with_one_molecule_missing": {"doubts": ["Some of these results are doubtful; see the notes after them."], "the_layer_alone": {"room_above_the_roomiest_site_Å": 3.7, "gap_eV": {"r²SCAN+rVV10": 3.99, "HSE06-D3(BJ)": 4.87}, "band_edges_from_the_vacuum_eV": {"r²SCAN+rVV10": {"highest_filled": -5.28, "lowest_empty": -1.29}, "HSE06-D3(BJ)": {"highest_filled": -5.92, "lowest_empty": -1.05}}, "dipole_e_Å": -0.01}, "binding": {"value": {"quantity": "adsorption energy of the whole precursor, which is negative where it binds", "eV": {"r²SCAN+rVV10": -0.52, "HSE06-D3(BJ)": -0.54, "optB88-vdW": -0.66, "rev-vdW-DF2": -0.44, "ωB97M-V": -0.57}, "agreement": "The slab's 5 methods with dispersion agree on the sign, and span 0.22 eV, or 42% of r²SCAN+rVV10's value."}, "held_by": "no bond or hydrogen bond, going by distances", "shortest_distances_Å": {"its C to an inhibitor's Cl": 3.37}, "height_of_its_Ru_above_the_undisturbed_layer's_highest_heavy_atom_Å": 1.8, "bader_charge_of_the_bound_molecule_e": -0.02}, "reactions": [{"sort": "loss of its CO to the gas", "equation": "Ru(tmm)(CO)₃ → Ru(tmm)(CO)₂* + CO"}, {"sort": "addition of the face's N–H to its tmm ligand and its Ru", "equation": "N–H* + Ru(tmm)(CO)₃ → N–Ru(CO)₃(tmm·H)*"}, {"sort": "loss of its CO to the gas, at another place", "equation": "Ru(tmm)(CO)₃ → Ru(tmm)(CO)₂* + CO"}], "not_searched": ["No attack on the inhibitor was searched, since none of the usual sorts suits it and this precursor.", "The clean face's reaction Ru(tmm)(CO)₃ → RuC₇H₆O₃(NH₂)*, with what it took from the face in brackets wasn't searched here."], "rates": {"celsius": [150, 250, 350], "gas_pressure_Pa": 10, "log10_collisions_with_a_site_per_second": [4.2, 4.2, 4.1], "the_whole_molecule": {"vibrations": "estimated", "entropy_of_adsorption_J_per_mol_K_at_250_C_and_1_bar": -184, "desorption": {"log10_rate_constant_per_second": {"r²SCAN+rVV10": [12.7, "at once", "at once"], "rev-vdW-DF2": ["at once", "at once", "at once"], "optB88-vdW": [11.0, 12.3, 13.1], "HSE06-D3(BJ)": [12.5, "at once", "at once"], "ωB97M-V": [12.1, "at once", "at once"]}}, "log10_share_of_sites_taken_if_it_did_not_react": {"r²SCAN+rVV10": [-8.5, -9.5, -10.1], "rev-vdW-DF2": [-9.4, -10.3, -10.8], "optB88-vdW": [-6.8, -8.1, -9.0], "HSE06-D3(BJ)": [-8.3, -9.3, -10.0], "ωB97M-V": [-7.8, -9.0, -9.7], "spread": [2.6, 2.2, 1.8]}}, "reactions": [{"equation": "Ru(tmm)(CO)₃ → Ru(tmm)(CO)₂* + CO"}, {"equation": "N–H* + Ru(tmm)(CO)₃ → N–Ru(CO)₃(tmm·H)*"}, {"equation": "Ru(tmm)(CO)₃ → Ru(tmm)(CO)₂* + CO, at another place", "vibrations": "from the clean face and estimated", "over_its_transition_state_from_the_bound_molecule": {"log10_prefactor_per_second_at_250_C": 13.4, "arrhenius_activation_energy_eV_at_250_C": {"r²SCAN+rVV10": 2.05, "rev-vdW-DF2": 2.01, "optB88-vdW": 1.9, "HSE06-D3(BJ)": 1.98, "ωB97M-V": 1.81}, "log10_rate_constant_per_second": {"r²SCAN+rVV10": [-10.9, -6.3, -3.1], "rev-vdW-DF2": [-10.5, -5.9, -2.8], "optB88-vdW": [-9.2, -4.9, -1.9], "HSE06-D3(BJ)": [-10.1, -5.6, -2.5], "ωB97M-V": [-8.1, -4.0, -1.2], "spread": [2.8, 2.3, 1.9]}}, "log10_reverse_rate_constant_per_second": {"r²SCAN+rVV10": [10.3, 10.7, 11.0], "rev-vdW-DF2": [10.9, 11.1, 11.3], "optB88-vdW": [11.0, 11.2, 11.4], "HSE06-D3(BJ)": [10.5, 10.8, 11.0], "ωB97M-V": [9.8, 10.3, 10.6], "spread": [1.2, 0.9, 0.8]}, "desorption_of_its_by_product": "at once", "log10_chance_that_a_colliding_molecule_reacts_before_it_leaves": {"r²SCAN+rVV10": [-23.6, -19.9, -17.4], "rev-vdW-DF2": [-24.2, -20.4, -17.7], "optB88-vdW": [-20.2, -17.1, -15.0], "HSE06-D3(BJ)": [-22.6, -19.1, -16.7], "ωB97M-V": [-20.1, -17.1, -15.0], "spread": [4.1, 3.3, 2.7]}, "log10_rate_per_site_per_second_if_it_were_the_only_reaction": {"r²SCAN+rVV10": [-19.4, -15.8, -13.2], "rev-vdW-DF2": [-20.0, -16.2, -13.6], "optB88-vdW": [-16.0, -13.0, -10.9], "HSE06-D3(BJ)": [-18.4, -14.9, -12.5], "ωB97M-V": [-15.9, -12.9, -10.9], "spread": [4.1, 3.3, 2.7]}}]}, "notes_on_the_results": {"doubts": ["D3's coefficients for Ru switch near these structures, by a step of about 0.13 eV for each such atom, so HSE06-D3(BJ)'s values are less sure."]}}, "run_times": ["annealing of the layer with the learned potential PET-MAD and D3(BJ), 2 runs (129 to 141 atoms): 452 to 609 s each on 16 vCPUs (AMD EPYC, Intel Xeon).", "search for the precursor's poses on the layer with the learned potential PET-MAD and D3(BJ), 2 runs (146 to 158 atoms): 761 to 928 s each on 16 vCPUs (AMD EPYC).", "search for the precursor's reaction in the layer with the learned potential PET-MAD and D3(BJ), 5 runs (146 to 158 atoms): 2,303 to 3,214 s each on 16 vCPUs (AMD EPYC).", "r²SCAN+rVV10 relaxation of a molecule in the DFT code, with the learned potential PET-MAD choosing the steps, 2 runs (2 to 17 atoms): 14 to 42 s each on 8 vCPUs (AMD EPYC).", "r²SCAN+rVV10 single point of a molecule in the DFT code, with a search for lower electronic states, 2 runs (2 to 17 atoms): 18 to 45 s each on 8 vCPUs (AMD EPYC).", "r²SCAN+rVV10 relaxation, with the learned potential PET-MAD choosing the steps, 24 runs (129 to 158 atoms): 17 to 296 s each on 16 vCPUs (AMD EPYC, Intel Xeon).", "anneals by molecular dynamics, and relaxations with a learned potential, and not DFT, 9 runs (146 to 158 atoms): 133 to 196 s each on one shared H100.", "r²SCAN+rVV10 single point, with a search for lower electronic states, 18 runs (129 to 158 atoms): 86 to 414 s each on 16 vCPUs (AMD EPYC, Intel Xeon).", "r²SCAN+rVV10 search for a saddle in the DFT code, with the learned potential PET-MAD choosing the steps, 9 runs (146 to 158 atoms): 284 to 1,986 s each on 16 vCPUs (AMD EPYC, Intel Xeon).", "rev-vdW-DF2 single point, with a search for lower electronic states, 3 runs (129 to 146 atoms): 35 to 47 s each on 16 vCPUs (AMD EPYC).", "optB88-vdW single point, with a search for lower electronic states, 3 runs (129 to 146 atoms): 45 to 61 s each on 16 vCPUs (AMD EPYC, Intel Xeon).", "HSE06-D3(BJ) single point, with a search for lower electronic states, 3 runs (129 to 146 atoms): 134 to 617 s each on 16 vCPUs (AMD EPYC, Intel Xeon).", "ωB97M-V single point, with a search for lower electronic states, 3 runs (129 to 146 atoms): 506 to 1,529 s each on 16 vCPUs (AMD EPYC, Intel Xeon).", "rev-vdW-DF2 single point of a molecule in the DFT code, with a search for lower electronic states, 2 runs (2 to 17 atoms): 12 to 36 s each on 8 vCPUs (AMD EPYC).", "optB88-vdW single point of a molecule in the DFT code, with a search for lower electronic states, 2 runs (2 to 17 atoms): 10 to 38 s each on 8 vCPUs (AMD EPYC).", "HSE06-D3(BJ) single point of a molecule in the DFT code, with a search for lower electronic states (17 atoms): 16 s on one H200.", "ωB97M-V single point of a molecule in the DFT code, with a search for lower electronic states (17 atoms): 24 s on one H200.", "HSE06-D3(BJ) single point of a molecule in the DFT code, with a search for lower electronic states (2 atoms): 11 s on 8 vCPUs (AMD EPYC).", "ωB97M-V single point of a molecule in the DFT code, with a search for lower electronic states (2 atoms): 28 s on 8 vCPUs (AMD EPYC).", "rev-vdW-DF2 single points on 6 structures in the DFT code, with a search for lower electronic states, 2 runs (146 to 158 atoms): 237 to 323 s each on 16 vCPUs (AMD EPYC).", "optB88-vdW single points on 6 structures in the DFT code, with a search for lower electronic states, 2 runs (146 to 158 atoms): 548 to 1,067 s each on 16 vCPUs (Intel Xeon).", "HSE06-D3(BJ) single points on 6 structures in the DFT code, with a search for lower electronic states, 2 runs (146 to 158 atoms): 848 to 1,632 s each on 16 vCPUs (AMD EPYC, Intel Xeon).", "ωB97M-V single points on 6 structures in the DFT code, with a search for lower electronic states, 2 runs (146 to 158 atoms): 5,612 to 7,263 s each on 16 vCPUs (Intel Xeon).", "rev-vdW-DF2 single points on 9 structures in the DFT code, with a search for lower electronic states (146 atoms): 514 s on 16 vCPUs (Intel Xeon).", "optB88-vdW single points on 9 structures in the DFT code, with a search for lower electronic states (146 atoms): 818 s on 16 vCPUs (Intel Xeon).", "HSE06-D3(BJ) single points on 9 structures in the DFT code, with a search for lower electronic states (146 atoms): 1,598 s on 16 vCPUs (AMD EPYC).", "ωB97M-V single points on 9 structures in the DFT code, with a search for lower electronic states (146 atoms): 8,151 s on 16 vCPUs (AMD EPYC)."]}